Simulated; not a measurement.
{"material": "amorphous Ge₃₄As₂₁Se₄₅", "nominal_atomic_percent": {"As": 21.0, "Ge": 34.0, "Se": 45.0}, "how_its_cells_were_made": "A learned potential (a NEP) cooled 6 melts of about 100 atoms (starting temperature 1200 K) at 0.7 K/ps, under 0.3 GPa, and another, PET-MAD, annealed them. VASP, in r²SCAN+rVV10 without spin, then relaxed each glass's atoms and volume at 0 K. The melts were cooled under a load, which was chosen to bring six trial glasses near their measured densities. So fast a quench leaves more disorder than a real glass has, and the composition may really crystallise or unmix.", "cell": "Number 4 of 6. One cell's values scatter about the glass's.", "atoms_in_the_cell": {"As": 22, "Ge": 35, "Se": 46}, "structure": {"method": "A learned potential's quench, last relaxed in r²SCAN+rVV10 by our DFT code.", "cubic_cell_side_angstrom": 14.272, "positions_angstrom": {"As": [[1.59, 9.52, 10.74], [2.69, 7.25, 10.54], [1.99, 6.07, 3.23], [12.9, 11.35, 2.85], [0.01, 13.13, 5.83], [3.38, 11.73, 6.42], [2.2, 13.47, 12.77], [8.74, 3.6, 6.16], [4.74, 11.33, 0.5], [6.59, 11.81, 2.07], [12.93, 10.36, 8.66], [10.54, 11.72, 3.49], [6.92, 6.04, 13.87], [10.41, 12.99, 1.31], [9.44, 7.1, 0.33], [2.86, 0.73, 5.62], [6.94, 5.98, 2.07], [12.23, 8.1, 9.45], [13.81, 13.62, 3.42], [1.52, 1.56, 12.87], [10.28, 8.66, 10.84], [0.47, 2.7, 5.22]], "Ge": [[4.44, 2.6, 5.54], [8.57, 11.56, 0.57], [13.92, 8.09, 11.23], [1.43, 5.0, 5.4], [5.09, 10.51, 7.71], [0.05, 4.88, 2.41], [12.26, 5.84, 3.41], [6.07, 2.05, 7.27], [8.01, 0.52, 7.18], [9.79, 12.9, 11.48], [9.62, 1.63, 3.64], [4.87, 7.85, 4.95], [1.59, 13.03, 2.19], [13.63, 10.88, 5.14], [12.27, 5.33, 5.82], [0.74, 1.55, 10.48], [3.81, 2.53, 12.98], [3.61, 10.09, 4.56], [7.19, 3.98, 10.9], [0.73, 8.14, 3.12], [11.08, 7.39, 12.79], [7.62, 12.82, 8.61], [12.0, 4.25, 14.24], [10.57, 5.35, 1.7], [4.56, 5.65, 13.25], [4.04, 13.7, 0.14], [4.83, 4.79, 2.8], [5.94, 13.14, 10.5], [10.12, 5.49, 7.06], [10.89, 13.91, 4.56], [6.92, 9.37, 2.44], [9.06, 6.88, 9.67], [11.64, 0.99, 12.22], [3.0, 11.0, 2.32], [2.67, 1.1, 8.1]], "Se": [[1.6, 3.09, 8.87], [7.73, 3.88, 13.32], [8.35, 14.02, 4.93], [4.74, 8.2, 7.43], [9.33, 9.26, 1.54], [11.5, 5.13, 12.1], [6.9, 4.28, 7.58], [4.44, 4.17, 11.29], [8.84, 0.49, 1.58], [4.79, 13.52, 5.65], [1.32, 13.81, 9.28], [8.99, 7.55, 7.35], [12.01, 12.89, 12.31], [8.71, 4.19, 2.54], [9.77, 2.0, 7.69], [4.71, 11.15, 9.98], [12.19, 1.85, 0.07], [12.09, 13.74, 6.66], [5.76, 2.67, 3.59], [4.86, 1.19, 9.2], [0.98, 9.61, 8.41], [1.57, 9.37, 1.29], [5.25, 8.18, 1.39], [9.87, 12.24, 9.24], [5.57, 1.02, 13.5], [0.56, 12.67, 0.02], [10.35, 4.89, 9.34], [3.13, 0.53, 2.04], [3.56, 4.65, 6.44], [14.22, 5.11, 0.09], [12.68, 2.02, 10.35], [12.5, 2.96, 5.96], [3.44, 7.69, 12.79], [9.28, 0.93, 11.78], [14.24, 6.28, 6.78], [0.68, 5.95, 10.95], [0.38, 2.58, 2.83], [1.31, 9.3, 5.15], [8.16, 11.44, 12.5], [13.04, 8.59, 13.38], [6.95, 6.48, 10.59], [12.61, 8.14, 2.95], [3.45, 4.12, 0.53], [7.26, 11.13, 6.97], [12.08, 9.69, 6.49], [7.19, 8.75, 4.67]]}}, "density": {"method": "The volume that VASP's r²SCAN+rVV10 gave after the learned potential's quench.", "known_error": "It was about 4% under the measured density in 32 chalcogenide glasses and films.", "g_per_cm3": 4.47}, "thermal_conductivity": {"method": "Calculated by the harmonic theory of Allen and Feldman, in r²SCAN+rVV10 without spin, by our plane-wave PAW DFT code. That relaxed the cell's atoms again at its volume, to 0.003 eV/Å, and found its force constants by perturbation theory, at 300 eV and Γ. They were interpolated to 4×4×4 wavevectors, with the long-ranged forces of the Born charges. A mode's diffusivity sums its couplings to the others by the heat flux, and we gave that sum's delta function a Gaussian's standard deviation of 0.42 meV, which is four spacings of the lower half of the modes. The modes have Bose–Einstein statistics, and the structure is frozen at every temperature. Anharmonicity, the long free paths of sound waves, any electrons' heat and a film's interfaces are left out.", "known_error": "It usually reads low, and it failed its check on changes. For about 35 chalcogenide glasses and films at room temperature, it gave a median of about 0.75 of the measured value, and 0.6 to 1.15 for eight in ten. Most bulk selenides read about 0.7, as did Ge₂Sb₂Te₅, the best-measured film, while one laboratory's films and two Te-rich glasses mostly read high. It followed the changes among bulk Ge–Ga–Se glasses, but among like tellurides it did worse than assuming none. Other temperatures are unchecked, and many such glasses soften or crystallise below 600 K.", "at_300_k_w_per_m_k": 0.169, "along_x_y_and_z_at_300_k_w_per_m_k": [0.182, 0.144, 0.18], "by_temperature_w_per_m_k": {"100 K": 0.148, "150 K": 0.16, "200 K": 0.165, "250 K": 0.167, "300 K": 0.169, "400 K": 0.17, "500 K": 0.171, "600 K": 0.172}}, "dielectric_response": {"method": "Perturbation theory in r²SCAN+rVV10 by our DFT code, on one shifted k-point, with the ions' part from the harmonic modes at Γ. One soft mode can dominate that part in a cell.", "known_error": "These weren't checked against measurements, and defect levels in a quenched cell's gap can inflate them. In 99 chalcogenide cells the electronic constant was a median 6% above that of a method in VASP, and the static one 9%. In this cell, the program warned that the k-points may be too few for this response.", "electronic_dielectric_constant": 9.02, "static_dielectric_constant": 13.5, "mean_born_charges_e": {"As": 0.28, "Ge": 1.83, "Se": -1.52}}, "run_times": ["r²SCAN+rVV10 relaxation, perturbation theory with a field and Allen–Feldman sums in our DFT code (103 atoms): 1,121 s on 16 vCPUs (AMD EPYC)."]}